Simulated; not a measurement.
{"series": "Capture at the levels of In_Ge–S_Ge in germanium", "what_changes": "the charge", "about": "These values are gathered from the members' own records, and the series may have further members that aren't given here. A pair of members is compared in the methods that have both. The methods disagree on it if two put it in opposite orders, each by more than any stated margin, and it's otherwise too close to tell if one is within that margin. Signs are counted likewise. A percentage is null where the mean size is within the margin. Agreement between methods doesn't show that they're right.", "quantities": [{"quantity": "the level above the valence band, in eV", "methods_and_checks": ["DFT, in supercells of 120 to 224 sites, with the screened hybrid HSE06, r²SCAN with 1/ε∞ of exact exchange (DD-r²SCAN), the middle-range hybrid HISS and plain r²SCAN. Each has its own band edges and its own curves, along the line between the two charges' minima. A small v is a vacancy. HSE06's levels passed their lab check, missing 55 measured ones, mostly in Si, Ge and GaN, by 0.13 eV on average (10% of the gap), while HISS's and r²SCAN's failed it. HSE06's differences within a host missed by 0.14 eV, nearly their own mean size, its only three in oxides were about 0.4 eV too shallow, and no gate oxide or silicon nitride was checked."], "members": [{"member": "(+1/0)", "note": "Its own record has further notes.", "HSE06": 0.58, "DD-r²SCAN": 0.47, "HISS": 0.8}, {"member": "(0/-1)", "note": "Its own record has further notes. In In_Ge–S_Ge(-1), S has left its site.", "DD-r²SCAN": 0.69, "HISS": 0.87}]}, {"quantity": "the mean of the two charges' relaxation energies, in eV"}, {"quantity": "the classical barrier to capturing an electron, in eV, where the level is in the gap and the curves give one under 2.5", "methods_and_checks": ["DFT, in supercells of 120 to 224 sites, with the screened hybrid HSE06, r²SCAN with 1/ε∞ of exact exchange (DD-r²SCAN), the middle-range hybrid HISS and plain r²SCAN. Each has its own band edges and its own curves, along the line between the two charges' minima. A small v is a vacancy. These missed their lab check: half of 16 in HSE06 were 0.12 to 2.3 eV where the measured activation energy is under 0.09, so a high one doesn't show that the real capture is slow."], "members": [{"member": "(+1/0)", "note": "Its own record has further notes. HSE06's, DD-r²SCAN's and HISS's rest on an extended curve."}, {"member": "(0/-1)", "note": "Its own record has further notes. In In_Ge–S_Ge(-1), S has left its site. HISS's rests on an extended curve.", "HISS": 0.08}]}, {"quantity": "the classical barrier to capturing a hole, in eV, where the level is in the gap and the curves give one under 2.5", "methods_and_checks": ["DFT, in supercells of 120 to 224 sites, with the screened hybrid HSE06, r²SCAN with 1/ε∞ of exact exchange (DD-r²SCAN), the middle-range hybrid HISS and plain r²SCAN. Each has its own band edges and its own curves, along the line between the two charges' minima. A small v is a vacancy. These missed their lab check: half of 16 in HSE06 were 0.12 to 2.3 eV where the measured activation energy is under 0.09, so a high one doesn't show that the real capture is slow."], "members": [{"member": "(+1/0)", "note": "Its own record has further notes."}, {"member": "(0/-1)", "note": "Its own record has further notes. In In_Ge–S_Ge(-1), S has left its site. HSE06's, DD-r²SCAN's and HISS's rest on an extended curve.", "HSE06": 0.0, "DD-r²SCAN": 0.0}]}]}